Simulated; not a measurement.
{"series": "Knocking Se off a monolayer of WSe₂, from atom 32", "what_changes": "the kick's angle from the normal, at one azimuth", "about": "These values are gathered from the members' own records, and the series may have further members that aren't given here. A pair of members is compared in the methods that have both. The methods disagree on it if two put it in opposite orders, each by more than any stated margin, and it's otherwise too close to tell if one is within that margin. Signs are counted likewise. A percentage is null where the mean size is within the margin. Agreement between methods doesn't show that they're right.", "quantities": [{"quantity": "the least kick that takes it off, in eV", "methods_and_checks": ["Molecular dynamics in r²SCAN in VASP, on few k-points, with each threshold found to within 3%. Where surfaces are compared, each has one site, chosen for its few bonds to the host, and beside a foreign atom if any is. It needn't be the easiest site. A group's atoms all get the same velocity, and the threshold for a recoil of just one of them could be quite different. A sample was searched again in other functionals. Three thresholds in r²SCAN were checked against electron-beam damage. A threshold's largest part is the energy to free an atom, which was checked by 24 elements' cohesive energies, without zero-point or spin–orbit terms. In r²SCAN those are a mean of 0.36 eV (6%) off, and the differences between elements 0.51 eV (25%), of which 94% have the right sign. Those differences miss the mark of 20% that was set beforehand. The three thresholds meet theirs, which counts as a pass for a compound's bare sheet, though only one of them is such a sheet."], "members": [{"member": "0°", "r²SCAN": 6.07}, {"member": "25°", "r²SCAN": 6.3}, {"member": "50°", "r²SCAN": 6.84}]}, {"quantity": "the frozen removal energy, in eV", "methods_and_checks": ["In VASP, on few k-points. The energy to take the kicked atoms far away with every atom frozen, theirs and the slab's, as single points on the r²SCAN structure. The slab and the free atoms are each neutral, and each the lowest that a few starting spins led to. The other methods start from r²SCAN's electronic states, and only rVV10 has long-range dispersion. Nothing relaxes, so it's more than a desorption energy. It can't be measured."], "members": [{"member": "0°", "r²SCAN": 5.82, "r²SCAN+rVV10": 6.07, "PBEsol": 6.37, "RPBE": 5.01, "HSE06": 5.9}, {"member": "25°", "r²SCAN": 5.82, "r²SCAN+rVV10": 6.07, "PBEsol": 6.37, "RPBE": 5.01, "HSE06": 5.9}, {"member": "50°", "r²SCAN": 5.82, "r²SCAN+rVV10": 6.07, "PBEsol": 6.37, "RPBE": 5.01, "HSE06": 5.9}], "agreement": {"margin": 0.1, "all methods": {"on_each_member's_sign": {"agree": 3, "disagree": 0}, "on_each_pair's_order": {"agree": 0, "disagree": 0, "too_close_to_tell": 3}}, "r²SCAN+rVV10 against r²SCAN": {"on_each_member's_sign": {"agree": 3, "disagree": 0}, "on_each_pair's_order": {"agree": 0, "disagree": 0, "too_close_to_tell": 3}, "mean_difference": 0.25, "mean_absolute_difference_as_percent_of_the_mean_size": 4.3, "mean_absolute_difference_in_changes_between_members_as_percent_of_their_mean_size": null}, "PBEsol against r²SCAN": {"on_each_member's_sign": {"agree": 3, "disagree": 0}, "on_each_pair's_order": {"agree": 0, "disagree": 0, "too_close_to_tell": 3}, "mean_difference": 0.55, "mean_absolute_difference_as_percent_of_the_mean_size": 9.5, "mean_absolute_difference_in_changes_between_members_as_percent_of_their_mean_size": null}, "RPBE against r²SCAN": {"on_each_member's_sign": {"agree": 3, "disagree": 0}, "on_each_pair's_order": {"agree": 0, "disagree": 0, "too_close_to_tell": 3}, "mean_difference": -0.81, "mean_absolute_difference_as_percent_of_the_mean_size": 13.9, "mean_absolute_difference_in_changes_between_members_as_percent_of_their_mean_size": null}, "HSE06 against r²SCAN": {"on_each_member's_sign": {"agree": 3, "disagree": 0}, "on_each_pair's_order": {"agree": 0, "disagree": 0, "too_close_to_tell": 3}, "mean_difference": 0.08, "mean_absolute_difference_as_percent_of_the_mean_size": 1.4, "mean_absolute_difference_in_changes_between_members_as_percent_of_their_mean_size": null}}}]}